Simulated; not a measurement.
{"formula": "Mg2NF", "space_group": "R-3m", "property": "refractive index and optical absorption", "method": {"name": "r²SCAN by independent particles, moved to HSE06's gap, without excitons, local fields, phonons or spin–orbit coupling", "program": "dft", "known_error": "In our tests on 54 crystals with direct gaps over 1.2 eV, it missed the refractive index measured below the gap by 3% on average, while Abbe numbers were about a quarter too high, and absorption near the edge was often only half the measured."}, "notes": ["The onsets share the error of HSE06's gap. In our tests on 150 semiconductors to which it gave 1 to 4 eV, HSE06 missed the measured gap by 0.3 eV on average, and was up to about 1 eV too narrow in ionic ones.", "The remaining notes are on the crystal's structure and ground state.", "The gap in r²SCAN is typically 20 to 30% too narrow, by our tests."], "structure": {"cell": {"a": 3.156, "c": 15.281}, "sites": [["Mg", "6c", 0, 0, 0.2668], ["N", "3a", 0, 0, 0], ["F", "3b", 0, 0, 0.5]], "relaxed_in": "r²SCAN", "starting_structure": "a calculated one from the Alexandria database"}, "values": {"refractive_index_at_long_wavelengths": 1.83, "electronic_permittivity": 3.35, "refractive_index_at_589_nm": 1.95, "refractive_index_at_589_nm_by_polarisation": {"across c": 1.95, "along c": 1.94}, "birefringence_at_long_wavelengths": 0.082, "birefringence_at_589_nm": 0.006, "abbe_number": null, "onset_of_direct_absorption_at_1_per_μm_eV": 2.09, "onset_above_band_gap_eV": 0.05, "onset_of_direct_absorption_at_10_per_μm_eV": 4.91, "direct_absorption_at_589_nm_per_μm": 1.2, "efficiency_of_an_ideal_solar_cell_0.5_μm_thick_by_direct_absorption_percent": 18.1}, "ground_state": {"method": "r²SCAN", "program": "dft", "energy_above_hull_meV_per_atom": 104, "magnetic_order": "none"}, "notes_on_the_results": {"notes": ["Every transition is moved up by 0.72 eV, which makes the least direct gap 2.04 eV, as in HSE06. That is also its band gap.", "The transition across r²SCAN's least direct gap, at Γ, is allowed: its Kane energy 2|p|²/m is 1.02 eV, as a mean over polarisations (1.5 across c and 0.00 along c). That is summed over the 2 transitions within about 0.03 eV of the lowest.", "Some polarisation reaches 1 per μm at 2.07 eV, and at 3.80 eV all of them do, a spread of 1.73 eV. By axis, it is first reached at 2.07 eV across c and 3.80 eV along c.", "Up to 9 eV, the mean ε₂, smoothed by 0.1 eV, has peaks of 0.32 at 2.4 eV and 3.0 at 7.9 eV.", "Light of 589 nm lies above the direct gap, so the index there is the real part of a complex one, which we haven't tested and which can change fast with the wavelength. The mean index doesn't rise from 656 nm to 486, where it is 1.90 and 1.89, so it has no Abbe number.", "Sunlight (AM1.5G) offers 13.6 mA/cm² above the band gap of 2.04 eV, of which a film 500 nm thick on a mirror, with no reflection at its front, absorbs 11.3. With only the radiative loss of a perfect absorber with that gap, a film's efficiency would be 18.1%.", "The remaining notes are on the crystal's structure and ground state.", "Another structure of this formula, one from the Materials Project in space group I4_1/amd, lies 100 meV per atom below the crystal."]}, "run_times": {"this_property": ["HSE06 single point with band energies (4 atoms, 432 k-points, bands at 2 k-points): 9 s on 16 vCPUs (AMD EPYC).", "r²SCAN single point with independent-particle optics (4 atoms, 392 k-points, 28 bands, k·p interpolation between the k-points): 10 s on 4 vCPUs (AMD EPYC).", "r²SCAN single point with independent-particle optics (4 atoms, 392 k-points, 1 k-point for the optics, 6 empty bands): 4 s on 4 vCPUs (Intel Xeon).", "Together these used 3.3 vCPU-minutes."]}}